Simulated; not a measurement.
{"formula": "YAcFe2O6", "space_group": "Cm", "property": "effective masses", "method": {"name": "r²SCAN+U without spin–orbit coupling or phonons, as the bare bands' conductivity masses, averaged over each edge's carriers at 300 K", "program": "The DFT code and BoltzTraP2 26.3.1", "known_error": "We have no test on magnets or on bands as narrow as its electrons', whose masses depend strongly on the functional and the U, and whose real carriers often hop as small polarons."}, "notes": ["A carrier's mass is the harmonic mean over directions.", "The distance to the next band is the least at one k-point, among the states within 0.1 eV of the edge.", "The moments are held in their order, which a real crystal may have lost at 300 K. Another order, even of nearly the same energy, can halve or double a heavy mass.", "Values are capped at 50 mₑ. A heavier mass is only rough, and the interpolation's noise can make it far too light.", "These masses can depend strongly on the U, and with the same U two codes differed by a quarter in one of our tests. Real carriers in such a crystal may hop as small polarons, which are left out.", "Coordinates of k are in the reciprocal axes of the conventional cell.", "The remaining notes are on the crystal's structure and ground state.", "In our tests on oxides, the gap in r²SCAN with a U missed measured ones by 0.5 eV on average, and was about as often too wide as too narrow.", "r²SCAN+U can choose the wrong magnetic order, or give one to a crystal that really has none."], "values": {"electron_mass_mₑ": 11, "electron_masses_by_direction_mₑ": {"normal to the bc plane": 4.5, "along c": 22, "along b": "over 50"}, "electron_density_of_states_mass_mₑ": 16, "effective_density_of_conduction_states_at_300_K_per_cm3": 1.6e+21, "conduction_bottom_at": "zone-boundary point k = (0.5, 0.5, −0.5)", "distance_to_the_next_conduction_band_of_its_spin_eV": 0.02, "hole_mass_mₑ": 1.0, "hole_masses_by_direction_mₑ": {"at 22° from the normal to the bc plane": 0.59, "at 22° from c": 0.93, "along b": 9.1}, "hole_density_of_states_mass_mₑ": 1.7, "effective_density_of_valence_states_at_300_K_per_cm3": 5.5e+19, "valence_top_at": "zone-boundary point k = (0.5, 0.5, −0.5)", "distance_to_the_next_valence_band_of_its_spin_eV": 0.2}, "structure": {"cell": {"a": 7.857, "b": 7.821, "c": 5.554, "beta": 134.84}, "sites": [["Y", "2a", 0, 0, 0], ["Fe", "4b", 0.0216, 0.2504, 0.5449], ["Ac", "2a", 0.5194, 0, 0.0468], ["O", "2a", 0.0212, 0, 0.4319], ["O", "2a", 0.5653, 0, 0.6561], ["O", "4b", 0.2553, 0.1932, 0.0528], ["O", "4b", 0.2876, 0.2935, 0.5758]], "relaxed_in": "r²SCAN+U (U = 2.5 eV on Fe)", "starting_structure": "a calculated one from the Alexandria database"}, "ground_state": {"method": "r²SCAN+U", "program": "dft", "energy_above_hull_meV_per_atom": 47, "magnetic_order": "antiferromagnetic"}, "notes_on_the_results": {"notes": ["Electrons, whose edge lies at the zone-boundary point k = (0.5, 0.5, −0.5): 4.55 mₑ normal to the bc plane, 22.3 along c and 51 along b, with a harmonic mean of 10.5. Their density-of-states mass, with all bands and valleys, is 16.1 mₑ. At the edge's own wavevector, the next band of its spin lies 0.11 eV higher. Among the states within 0.1 eV of the edge, that vertical distance falls to about 0.02 eV."]}, "run_times": {"this_property": ["r²SCAN+U single point with band energies, 5 runs (10 atoms, 300 k-points, spin-polarised): from 81 s (bands at 218 k-points) to 3.6 min (bands at 285 k-points) on 16 vCPUs (Intel Xeon), summing to 10 min.", "BoltzTraP2, band interpolation and Boltzmann transport (10 atoms, 10 bands, 742 irreducible k-points): 18 s on 4 vCPUs (AMD EPYC).", "Together these used 2.8 vCPU-hours."]}}